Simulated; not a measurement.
{"material": "amorphous SiO₂/largely crystalline HfO₂ with an oxide layer of 75% Sr and 25% Mg", "family": "dipole layers between amorphous silica and largely crystalline hafnia", "design": {"dopant": "Mg", "codopant": "Sr", "share": 75}, "added_cations_1e14_per_cm2": {"Mg": 1.81, "Sr": 5.44}, "method": "Learned potentials made this structure. NEP89 quenched the two films, and PET-MAD relaxed them, and then, with every mass set to 25 u, melted the middle of the stack at 5000 K, held it at 3200 K for 4.5 ps, cooled it to 1400 K in 9 ps and then to 100 K, and relaxed it. r²SCAN at 500 eV (PAW, Γ point, dipole correction) then relaxed it for up to 12 steps, towards 0.12 eV/Å. Atoms tagged 0 stayed where the potentials put them, and those tagged 2 moved as one body. The undoped stacks' and crystalline oxides' values were calculated beforehand in the DFT code, with the same PAW files. A threshold shift is the vacuum step of a blank, which is the same stack with a layer of HfO₂, less this stack's.", "check_against_measurements": "This method missed its check: for six elements, differences between mean shifts were 0.32 V off, where 0.25 was allowed and predicting no change gives 0.44. That supports a large change's direction, and not its size. The other quantities are unchecked. Measured with Sr alone, in other stacks: the most negative of five caps of unknown dose (Kirsch et al., Applied Physics Letters, 2008), whose shifts were 0.25 to 0.6 V in size (Sivasubramani et al., VLSI Symposium 2007).", "limits": "There is no silicon channel, gate metal or fixed charge, and the layer was put at the interface by hand. The potentials have no explicit long-range electrostatics. PET-MAD's energies favour large dipoles more than r²SCAN's do, so it probably exaggerates differences between layers. The slab's free faces can set its gap. The melt's height is fixed by an assumed volume for each oxide, which the added thickness mostly repeats.", "note": "This is one small glass. Its step scatters from glass to glass by 0.6 to 1.2 V, depending on the layer, so only the mean of many is a prediction. A state's shares are as the DFT code divides it among the atoms, and another division would give other shares.", "zero_of_the_shifts": "The blank only adds HfO₂ to HfO₂, which should shift nothing, yet its vacuum step lies 0.26 ± 0.05 V from that of the stack with no layer, for an unknown cause. So the zero of these shifts is unsure by about that much, and those from the blank were mostly more negative than the measured ones.", "threshold_shift_of_all_cells_V": {"mean": -1.016, "standard_error": 0.078, "cells": 127, "mean_from_the_stack_with_no_layer": -0.744}, "r2SCAN": {"vacuum_step_hafnia_less_silica_eV": 0.702, "slab_gap_eV": 3.24, "highest_filled_state_shares": {"O": 0.95, "Si": 0.0, "Hf": 0.05, "Sr": 0.0, "Mg": 0.0}, "lowest_empty_state_shares": {"O": 0.68, "Si": 0.28, "Hf": 0.01, "Sr": 0.03, "Mg": 0.0}, "threshold_shift_V": -2.295, "largest_force_left_eV_per_angstrom": 0.407, "dopants": {"Mg": {"effective_coordination_number": 5.02, "oxygen_bond_angstrom": 2.06, "share_of_its_oxygens_on_Si": 0.18, "share_of_its_oxygens_on_Hf": 0.82}, "Sr": {"effective_coordination_number": 5.15, "oxygen_bond_angstrom": 2.5, "share_of_its_oxygens_on_Si": 0.3, "share_of_its_oxygens_on_Hf": 0.74}}, "Si_O_Si_bridges": 45, "oxygens_on_one_Si": 6, "O_O_bonds": 0}, "structure_from_the_learned_potentials": {"cell_angstrom": [10.5, 10.5, 29.0], "elements": "O O O Si O O Si O O Si Si Si O O Si Si O Si O Si O Si Si Si O O Si O Si O O O Si Si O O Si O O Si O O Si O O O O O O O O O O Si O Si Si O O Si O O O O O O O O Si O O O O O O O Hf Hf Hf Hf Hf Hf O Hf O Hf O O O O Hf O Hf O O O Hf O O Hf O O O O O O Hf Hf O O O O Hf Hf O O O O O O O O O O Hf O O O O O Hf Hf Hf Hf O Hf O Hf O O O O O Hf O O O Sr Sr Sr Sr Sr Sr O Mg O O O Mg O", "tags": "1001000010000011101111011111001000101000010000101111001100011000011101012112222121111112122211222211221111112121212121112122212122112222121212211111111111111111", "positions_angstrom": [[1.911, 10.013, 12.667], [1.394, 6.51, 7.624], [8.62, 4.161, 5.366], [0.857, 6.232, 10.987], [8.257, 10.079, 8.906], [5.277, 7.773, 5.838], [3.845, 8.242, 6.406], [9.301, 0.424, 6.804], [4.961, 8.1, 10.497], [4.896, 7.31, 9.116], [1.675, 0.043, 8.992], [8.517, 4.153, 8.494], [9.757, 8.275, 7.537], [2.667, 0.768, 7.955], [8.401, 9.996, 10.555], [7.169, 2.242, 11.29], [4.548, 3.172, 14.445], [6.628, 7.547, 6.692], [4.479, 5.759, 9.664], [3.086, 0.371, 11.812], [4.138, 4.332, 12.134], [8.228, 5.86, 14.43], [4.367, 3.67, 6.409], [5.6, 9.001, 11.7], [9.903, 9.493, 11.126], [10.325, 5.147, 11.65], [8.687, 4.859, 11.532], [1.047, 7.52, 12.031], [2.022, 5.938, 6.241], [6.277, 7.185, 8.259], [9.693, 5.184, 14.806], [3.202, 4.806, 6.274], [3.911, 0.792, 6.944], [8.727, 9.536, 7.455], [6.517, 2.384, 9.792], [3.847, 7.892, 8.01], [0.501, 9.06, 12.323], [3.892, 2.138, 5.986], [4.679, 3.568, 7.998], [0.535, 7.675, 8.344], [0.061, 2.708, 6.535], [8.254, 3.322, 11.808], [7.195, 4.681, 6.036], [7.486, 8.92, 6.624], [1.434, 8.998, 8.588], [0.747, 5.16, 5.524], [7.062, 5.008, 15.201], [3.81, 9.864, 6.163], [0.148, 6.945, 9.732], [8.107, 0.92, 11.276], [5.645, 8.653, 13.238], [3.282, 1.789, 12.572], [7.202, 4.192, 7.574], [10.064, 4.243, 6.186], [8.034, 5.746, 12.703], [3.73, 4.598, 10.552], [5.148, 2.332, 8.927], [7.341, 6.294, 5.975], [0.371, 0.977, 8.79], [4.522, 2.882, 12.894], [2.302, 0.334, 10.416], [2.702, 7.331, 5.652], [9.688, 4.899, 7.637], [8.979, 2.593, 8.611], [5.714, 4.137, 5.558], [2.198, 5.317, 10.753], [3.998, 2.987, 10.082], [8.34, 4.954, 9.915], [9.943, 1.676, 7.659], [4.577, 10.304, 11.588], [5.21, 1.019, 7.94], [7.183, 9.129, 11.192], [9.931, 0.744, 23.634], [9.868, 1.762, 19.795], [1.003, 9.291, 17.972], [1.182, 3.138, 21.618], [2.934, 4.555, 22.099], [1.182, 1.892, 23.206], [8.188, 7.137, 23.209], [9.878, 5.505, 18.412], [6.434, 4.556, 22.099], [8.143, 2.842, 19.465], [6.451, 1.77, 19.524], [8.182, 8.16, 19.486], [0.513, 3.891, 17.729], [2.959, 6.449, 17.0], [9.959, 7.016, 19.817], [8.193, 8.386, 21.626], [8.214, 4.238, 17.947], [1.184, 5.665, 21.819], [9.935, 9.801, 22.112], [1.185, 8.387, 21.626], [1.046, 2.962, 19.44], [0.891, 2.369, 14.694], [9.938, 8.433, 23.588], [2.933, 8.435, 23.582], [8.183, 1.89, 23.204], [2.931, 3.187, 23.574], [6.307, 7.037, 19.438], [6.538, 5.577, 18.058], [9.932, 3.186, 23.579], [4.682, 0.417, 21.815], [9.913, 9.54, 19.99], [0.97, 6.587, 17.782], [5.058, 6.516, 16.871], [8.296, 7.422, 14.794], [4.681, 8.329, 19.524], [1.037, 0.447, 14.828], [4.685, 5.669, 21.811], [1.382, 1.367, 18.295], [6.431, 3.186, 23.57], [2.91, 3.831, 19.795], [2.931, 9.803, 22.108], [6.518, 0.236, 17.996], [2.938, 5.992, 23.627], [6.467, 4.377, 19.896], [8.185, 0.413, 21.82], [9.922, 4.31, 20.03], [2.968, 4.913, 15.785], [4.205, 1.505, 18.282], [2.933, 0.747, 23.63], [8.246, 9.49, 17.996], [1.181, 0.415, 21.821], [4.68, 3.143, 21.615], [6.433, 9.804, 22.107], [6.477, 9.538, 19.948], [6.435, 5.993, 23.626], [5.193, 4.018, 17.6], [8.189, 3.137, 21.618], [8.186, 5.666, 21.815], [10.008, 0.292, 18.319], [4.802, 3.034, 19.355], [4.682, 1.892, 23.2], [4.686, 7.139, 23.205], [9.934, 5.991, 23.631], [9.935, 4.552, 22.103], [8.313, 1.532, 17.824], [1.185, 7.138, 23.21], [3.112, 7.103, 19.059], [6.436, 8.435, 23.579], [2.903, 9.512, 19.989], [4.684, 8.391, 21.623], [6.431, 0.746, 23.628], [1.24, 8.067, 19.48], [6.404, 0.096, 16.05], [2.656, 0.254, 15.849], [5.934, 2.246, 12.334], [7.747, 9.602, 14.309], [9.168, 3.015, 15.992], [4.493, 9.104, 15.455], [3.002, 2.61, 16.465], [1.391, 4.613, 13.976], [10.38, 7.992, 16.053], [8.318, 6.752, 17.868], [5.117, 4.727, 15.584], [2.454, 7.766, 15.73], [10.1, 0.215, 16.123], [4.738, 9.434, 17.901], [2.858, 0.007, 18.127], [10.339, 9.365, 13.756]]}, "structure_after_r2SCAN": {"cell_angstrom": [10.5, 10.5, 29.0], "elements": "O O O Si O O Si O O Si Si Si O O Si Si O Si O Si O Si Si Si O O Si O Si O O O Si Si O O Si O O Si O O Si O O O O O O O O O O Si O Si Si O O Si O O O O O O O O Si O O O O O O O Hf Hf Hf Hf Hf Hf O Hf O Hf O O O O Hf O Hf O O O Hf O O Hf O O O O O O Hf Hf O O O O Hf Hf O O O O O O O O O O Hf O O O O O Hf Hf Hf Hf O Hf O Hf O O O O O Hf O O O Sr Sr Sr Sr Sr Sr O Mg O O O Mg O", "tags": "1001000010000011101111011111001000101000010000101111001100011000011101012112222121111112122211222211221111112121212121112122212122112222121212211111111111111111", "positions_angstrom": [[1.706, 9.941, 12.589], [1.394, 6.51, 7.624], [8.62, 4.161, 5.366], [0.836, 6.126, 10.923], [8.257, 10.079, 8.906], [5.277, 7.773, 5.838], [3.845, 8.242, 6.406], [9.301, 0.424, 6.804], [4.918, 8.122, 10.467], [4.896, 7.31, 9.116], [1.675, 0.043, 8.992], [8.517, 4.153, 8.494], [9.757, 8.275, 7.537], [2.667, 0.768, 7.955], [8.352, 9.919, 10.55], [7.211, 2.165, 11.168], [4.764, 2.908, 14.192], [6.628, 7.547, 6.692], [4.466, 5.756, 9.651], [2.983, 0.255, 11.859], [4.167, 4.268, 12.055], [7.944, 5.617, 14.326], [4.367, 3.67, 6.409], [5.553, 8.862, 11.78], [9.855, 9.352, 11.002], [10.268, 5.093, 11.611], [8.631, 4.804, 11.489], [1.08, 7.422, 11.919], [2.022, 5.938, 6.241], [6.277, 7.185, 8.259], [9.391, 4.891, 14.683], [3.202, 4.806, 6.274], [3.911, 0.792, 6.944], [8.727, 9.536, 7.455], [6.574, 2.403, 9.676], [3.847, 7.892, 8.01], [0.405, 8.898, 12.204], [3.892, 2.138, 5.986], [4.679, 3.568, 7.998], [0.535, 7.675, 8.344], [0.061, 2.708, 6.535], [8.244, 3.256, 11.749], [7.195, 4.681, 6.036], [7.486, 8.92, 6.624], [1.434, 8.998, 8.588], [0.747, 5.16, 5.524], [6.762, 4.751, 15.001], [3.81, 9.864, 6.163], [0.123, 6.866, 9.678], [8.183, 0.888, 11.181], [5.599, 8.277, 13.231], [3.194, 1.74, 12.469], [7.202, 4.192, 7.574], [10.064, 4.243, 6.186], [7.857, 5.654, 12.593], [3.718, 4.567, 10.501], [5.148, 2.332, 8.927], [7.341, 6.294, 5.975], [0.371, 0.977, 8.79], [4.528, 2.746, 12.658], [2.38, 0.246, 10.38], [2.702, 7.331, 5.652], [9.688, 4.899, 7.637], [8.979, 2.593, 8.611], [5.714, 4.137, 5.558], [2.159, 5.192, 10.655], [3.997, 2.934, 10.051], [8.291, 4.953, 9.887], [9.943, 1.676, 7.659], [4.444, 10.103, 11.868], [5.21, 1.019, 7.94], [7.089, 9.147, 11.204], [9.431, 0.195, 23.278], [9.385, 1.25, 19.438], [0.481, 8.73, 17.593], [0.682, 2.588, 21.262], [2.434, 4.005, 21.743], [0.682, 1.343, 22.85], [7.687, 6.587, 22.853], [9.388, 5.005, 18.084], [5.934, 4.006, 21.742], [7.673, 2.324, 19.143], [5.954, 1.287, 19.332], [7.698, 7.682, 19.11], [-0.042, 3.363, 17.368], [2.522, 5.603, 16.824], [9.484, 6.507, 19.467], [7.693, 7.837, 21.27], [7.738, 3.731, 17.634], [0.683, 5.116, 21.463], [9.434, 9.252, 21.756], [0.685, 7.837, 21.27], [0.581, 2.438, 19.028], [0.494, 1.953, 14.298], [9.438, 7.884, 23.232], [2.433, 7.886, 23.226], [7.683, 1.34, 22.848], [2.431, 2.638, 23.218], [5.838, 6.521, 19.172], [6.114, 5.06, 17.832], [9.432, 2.636, 23.223], [4.182, -0.133, 21.459], [9.381, 9.016, 19.614], [0.548, 6.013, 17.478], [4.588, 5.967, 16.653], [8.049, 7.145, 14.761], [4.179, 7.728, 19.199], [0.604, 0.105, 14.709], [4.185, 5.12, 21.455], [0.882, 0.795, 17.979], [5.931, 2.637, 23.214], [2.43, 3.342, 19.406], [2.431, 9.254, 21.752], [5.843, -0.186, 17.855], [2.438, 5.443, 23.271], [5.97, 3.866, 19.586], [7.685, -0.136, 21.464], [9.435, 3.783, 19.673], [2.702, 4.015, 15.711], [3.804, 0.88, 18.121], [2.433, 0.197, 23.274], [7.692, 8.984, 17.563], [0.681, -0.135, 21.465], [4.18, 2.594, 21.259], [5.932, 9.255, 21.751], [5.957, 9.027, 19.594], [5.935, 5.444, 23.27], [4.874, 3.414, 17.294], [7.689, 2.588, 21.262], [7.686, 5.117, 21.459], [9.47, -0.209, 18.0], [4.321, 2.55, 19.084], [4.181, 1.343, 22.844], [4.186, 6.59, 22.849], [9.434, 5.442, 23.275], [9.434, 4.003, 21.747], [7.728, 1.018, 17.538], [0.685, 6.588, 22.854], [2.64, 6.474, 18.793], [5.936, 7.886, 23.223], [2.392, 8.93, 19.621], [4.184, 7.842, 21.267], [5.93, 0.197, 23.272], [0.762, 7.518, 19.126], [5.553, -0.103, 15.877], [2.244, -0.414, 15.61], [5.886, 2.054, 12.069], [7.424, 9.335, 14.857], [8.735, 2.595, 15.708], [4.055, 8.318, 15.231], [3.606, 1.634, 15.798], [1.11, 4.198, 13.969], [10.277, 7.403, 15.634], [7.811, 6.237, 17.587], [4.853, 4.404, 15.36], [2.112, 6.721, 15.3], [9.533, -0.038, 15.848], [4.218, 8.845, 17.586], [2.342, -0.543, 17.821], [10.155, 9.037, 13.605]]}, "run_times": ["melt and quench of 2 cells with the learned potential PET-MAD, 64 runs (160 atoms): 2,063 to 6,401 s each on 4 vCPUs (AMD EPYC, Intel Xeon).", "r²SCAN relaxation, 127 runs (160 atoms): 87 to 799 s each on 16 vCPUs (AMD EPYC, Intel Xeon).", "HSE06 single point, 4 runs (160 atoms): 402 to 529 s each on 16 vCPUs (AMD EPYC)."]}